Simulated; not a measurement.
{"formula": "K2Se", "space_group": "Fm-3m", "property": "relaxed structure and ground state", "method": {"name": "PBE0", "program": "dft", "in_general": "The crystal is relaxed with density functional theory in a plane-wave PAW code, using PBE0, a hybrid functional with a quarter of exact exchange, with spin. DFT starts from a learned potential's guess (PET-MAD or PET-OMat) where that lies near the starting structure, and from the starting structure too where the guess goes far. A few collinear magnetic orders are tried wherever a moment survives, and the relaxation keeps the starting symmetry unless such an order lowers it. All this is at 0 K, for perfectly ordered crystals, without zero-point energy, spin–orbit coupling, a Hubbard U or long-range dispersion forces. Here r²SCAN relaxes each crystal first and searches its magnetic orders. PBE0 then relaxes it again on a coarser k-mesh, and its energy is corrected to the usual mesh by the change that r²SCAN shows between the two. In HSE06, where we tested it, that leaves an error of about 2 meV per atom in an insulator, and up to 20 in a metal. Where both functionals give a crystal no moments and a gap of over 0.15 eV, and r²SCAN shows that the coarser mesh displaces its structure, that is corrected in the same way."}, "structure": {"cell": {"a": 7.701}, "sites": [["K", "8c", 0.25, 0.25, 0.25], ["Se", "4a", 0, 0, 0]], "relaxed_in": "PBE0", "starting_structure": "a measured one from the Crystallography Open Database", "before_relaxation": {"space_group": "Fm-3m", "cell": {"a": 7.676}, "sites": [["K", "8c", 0.25, 0.25, 0.25], ["Se", "4a", 0, 0, 0]]}}, "values": {"volume_Å3_per_atom": 38.06, "density_g_per_cm3": 2.29, "formation_energy_eV_per_atom": -1.218, "band_gap_eV": 3.66, "least_direct_gap_eV": 3.77, "magnetic_order": "none"}, "measured": ["Measured at an unlisted temperature: a = 7.676 Å (Zintl et al., Zeitschrift für Elektrochemie und angewandte physikalische Chemie 40, 588, 1934; COD 1011376). Cells that old were often given in kX units, and so may be 0.2% too short. The relaxed volume is 1.0% larger."], "notes_on_the_results": {"notes": ["Relaxed K₂Se: space group Fm-3m, 3 atoms in the primitive cell, 38.06 Å³ per atom, 2.29 g/cm³", "Neighbours: K has 4 Se at 3.33 Å [KSe₄ tetrahedron]. Se has 8 K at 3.33 Å [SeK₈ cube]. The shortest K–K distance is 3.85 Å.", "Formation energy: −1.218 eV per atom, from bcc K (space group Im-3m) and trigonal Se (space group P3_121).", "Magnetism: no moments.", "r²SCAN had relaxed the crystal to 37.78 Å³ per atom.", "Band gap (PBE0): 3.66 eV, indirect, from X to Γ. The least direct gap is 3.77 eV, at Γ. On this structure r²SCAN's gap is 2.53 eV, and its least direct gap is 2.65 eV."]}, "run_times": {"this_calculation": ["r²SCAN single point, 3 runs (3 atoms): from 2 s (7×7×7 k-mesh) to 5 s (5×5×5 k-mesh, spin-polarised) on 4 vCPUs (Intel Xeon), summing to 9 s.", "r²SCAN relaxation, 2 runs (3 atoms): 4 s (7×7×7 k-mesh, 2 steps) and 5 s (5×5×5 k-mesh, 4 steps) on 4 vCPUs (Intel Xeon).", "PBE0 relaxation (3 atoms, 4×4×4 k-mesh, 4 steps): 16 s on 16 vCPUs (Intel Xeon).", "r²SCAN single point with band energies, 2 runs (3 atoms, 5×5×5 k-mesh): 2 s (bands at 33 k-points) and 2 s (bands at 6 k-points) on 4 vCPUs.", "PBE0 single point with band energies (3 atoms, 5×5×5 k-mesh, bands at 1 k-point): 6 s on 16 vCPUs (AMD EPYC).", "Together these used 7.3 vCPU-minutes."]}}